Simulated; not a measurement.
{"formula": "SiC", "crystal": "3C-SiC", "space_group": "F-43m", "property": "how much a point defect lowers the lattice thermal conductivity", "of": {"defect": "Rh on Si's site", "site": "4a (0, 0, 0)", "charge": 1, "unpaired_electrons": 0, "guest's_distance_from_that_site_in_r²SCAN_Å": 0.0, "masses_amu": {"Rh": 102.9, "Si": 28.1}, "1e20_per_cm3_as_percent_of_the_atoms": 0.1}, "series": ["Defects on Si's site in 3C-SiC, at a charge of +1, as scatterers of heat", "Rh on Si's site in 3C-SiC, at each charge, as a scatterer of heat", "Rh on Si's site in different crystals, at a charge of +1, as a scatterer of heat"], "method": {"programs": "VASP 6.6.1 for the forces, phono3py 4.13 for three-phonon scattering and the Boltzmann equation, FourPhonon 1.3 for four-phonon scattering, and our own scripts for the sum over the three lowest branches, isotope scattering (by Tamura's formula), relaxations, force constants and T-matrix", "steps": ["The defect's spin and starting structure were taken from a separate search of ours in VASP, among several structures. By that search's energies in r²SCAN, set against HSE06's band edges, this is its stable charge for Fermi levels from 0 to 1.52 eV above the valence-band top, in a gap of 2.23 eV.", "It was relaxed in r²SCAN in supercells of 64 and 216 sites, and from r²SCAN's structure in HSE06 and in PBEsol in 64, each at that method's own lattice constants, in a uniform background charge. Since one k-point can distort a defect in the small supercell, r²SCAN relaxed it there with 4 symmetric ones, and the force that one alone then leaves was taken out of the other two methods' relaxations. Its distances and stretching constants are given for the large supercell in r²SCAN, and for the small one in the other two.", "In each of those, force constants were calculated for the guest and its first neighbours, and for any far-moved or spin-bearing atoms and their neighbours, by moves of ±0.02 Å, with symmetry used for equivalent atoms. In r²SCAN's small supercell that was done for the nearest 17 atoms, out to about the second neighbours, and every method takes the outer ones' part from there. HSE06 and PBEsol take the change from the small supercell to the large one from r²SCAN. Further out, to about 8 Å, the change in the force constants comes from the defect's strain and the pure crystal's third-order constants.", "Each phonon's rate of scattering is the T-matrix's, which holds to all orders for one defect in an endless crystal (after Mingo and others, 2010). It's averaged over the defect's orientations, multiplied by the concentration, and added to the phonon's other rates. A rate that is given for a frequency is a weighted mean over the phonons within about 12% of it, each scaled to it as the fourth power (or within about 20% and as the square, for the pure crystal's). So near a sharp resonance it can be far from the rate at that very frequency. Mass and bonds interfere, so their separate parts don't add up to the whole. A resonance here is a frequency at which one scattering channel's phase shift rises through an odd multiple of π/2, where that channel scatters as strongly as it can. It may be sharp or very broad, and is counted only if the shift goes on by at least 0.1π before it falls back. The shifts are found with the crystal's spectrum smoothed over about 0.2% of its highest frequency, so a resonance that needs a sharper feature of that spectrum, such as a flat band's edge, isn't counted. In 200 tests on coarser grids of frequencies and wavevectors, 96% gave the same result within 3%. In the others the lowest resonance moved by up to 60%, or was found on only one grid.", "The pure crystal was relaxed in each method, at 0 K and with no thermal expansion. HSE06's was relaxed in r²SCAN with the hybrid's change in the forces and stress added, as found in a supercell of 64 atoms.", "Its harmonic force constants come from moving each atom by ±0.02 Å, in r²SCAN in a supercell of 216 atoms. HSE06's and PBEsol's are those, plus the method's own difference from r²SCAN in 64 atoms. Each supercell has one k-point, away from Γ, and a cutoff of 420 eV. The dipoles' long-range part has VASP's Born charges in PBEsol, and the electronic permittivity in r²SCAN from our DFT code. It's multiplied by 1.02 in HSE06 and 0.92 in PBEsol, as fitted to their distant force constants.", "Its third- and fourth-order constants were fitted to the forces in small, randomly shaken supercells, in r²SCAN and in PBEsol. HSE06 has no fit of its own. It takes r²SCAN's, with the third order multiplied by 1.02, the ratio of the two methods' cubic forces in one shaken supercell.", "The conductivity is the lattice's alone, with three-phonon, four-phonon and natural isotope scattering, and is a mean over directions unless one is named. Relaxation times were summed over a mesh of 29,791 wavevectors, except in the three lowest branches, which our own script summed over 6,000 distinct ones that crowd towards Γ. There the three- and four-phonon rates are interpolated, with the three-phonon ones near Γ calculated on meshes two and four times as fine. For longer waves than were calculated, both are taken to fall as the square of the frequency. What the full solution of the Boltzmann equation adds to the relaxation times' result was taken from a mesh of 9,261 wavevectors, and the tunnelling between branches was added."], "known_error": "This method missed our pass mark against measurements at 300 K. For 11 impurities that give few free carriers, r²SCAN's added thermal resistivity is typically off by a factor of 1.6, either way, where the mark was 1.5. The worst three are off by 2.5 to 3, and the conductivity itself typically by 22%. Of 21 pairs of their samples that differ clearly, 15 are in the right order. A twelfth impurity gave no result. It's much worse for dopants that give free carriers. For five in Si, 3C-SiC and GaN, the measured added resistivity is typically four times r²SCAN's, and can be far more, probably because the carriers' own scattering is left out. So these values aren't those of a crystal with that many free carriers. The change in the force constants is cut off beyond the nearest atoms, in every method alike. Against r²SCAN's own forces for a frozen sound wave, on ten dopants, that put the bonds' part of the scattering off by about 10% in the middle of the acoustic band, and by a typical factor of 1.5 (2.7 at worst) at the lowest frequencies tested, either way. Against published calculations of 12 defects, r²SCAN's added resistivity is within 40% for nine. For three shallow dopants it's about two to four times smaller than theirs, which we haven't explained."}, "results": {"r²SCAN": {"mean_conductivity_at_300_K_without_free_carriers_W_per_m_K": {"pure": 477, "1e17 per cm³": 473, "1e18 per cm³": 448, "1e19 per cm³": 361, "1e20 per cm³": 194, "1e21 per cm³": 59.4}, "defects_per_cm3_that_lower_it_by": {"a tenth": 2e+18, "half": 5.7e+19}, "with_1e20_defects_per_cm3": {"fall_at_300_K_percent": 59, "added_thermal_resistivity_at_300_K_m_K_per_kW": 3.1, "conductivity_at_300_K_with_part_of_the_scattering_W_per_m_K": {"the change of mass alone": 200, "the change of the bonds alone": 328}, "other_conductivities_W_per_m_K": {"at 200 K": {"pure": 921, "with_defects": 263}, "at 400 K": {"pure": 317, "with_defects": 155}, "at 600 K": {"pure": 190, "with_defects": 112}, "with boundaries that limit free paths to 20 nm, at 300 K": {"pure": 37.9, "with_defects": 30.4}, "with boundaries that limit free paths to 100 nm, at 300 K": {"pure": 115, "with_defects": 66.8}, "with boundaries that limit free paths to 1000 nm, at 300 K": {"pure": 282, "with_defects": 108}}, "below_which_half_of_the_heat_is_carried_by_relaxation_times_at_300_K": {"frequency_THz": {"pure": 5.7}, "free_path_nm": {"pure": 470}}, "mean_scattering_rates_of_phonons_at_300_K_per_ns": {"2 THz": {"by_the_defects": 0.74, "by_their_mass_alone": 0.58, "by_their_bonds_alone": 0.041, "in_the_pure_crystal": 1.9}, "3 THz": {"by_the_defects": 7.7, "by_their_mass_alone": 4.3, "by_their_bonds_alone": 0.23, "in_the_pure_crystal": 9.2}, "4 THz": {"by_the_defects": 150, "by_their_mass_alone": 26, "by_their_bonds_alone": 0.85, "in_the_pure_crystal": 8.1}, "6 THz": {"by_the_defects": 110, "by_their_mass_alone": 350, "by_their_bonds_alone": 8.6, "in_the_pure_crystal": 25}, "8 THz": {"by_the_defects": 69, "by_their_mass_alone": 91, "by_their_bonds_alone": 110, "in_the_pure_crystal": 28}, "12 THz": {"by_the_defects": 76, "by_their_mass_alone": 57, "by_their_bonds_alone": 50, "in_the_pure_crystal": 100}}}, "lowest_resonance": {"frequency_THz": 4.6}, "the_guest's_neighbours": [{"to": "4 C", "distance_Å": 1.98, "stretching_constant_eV_per_Å2": 9.7}], "Si's_neighbours_in_the_pure_crystal": [{"to": "4 C", "distance_Å": 1.89, "stretching_constant_eV_per_Å2": 10.0}], "principal_stiffnesses_against_moving_that_atom_alone_eV_per_Å2": {"Rh": [20.0, 20.0, 20.0], "Si in the pure crystal": [26.3, 26.3, 26.3]}}, "HSE06": {"mean_conductivity_at_300_K_without_free_carriers_W_per_m_K": {"pure": 517, "1e17 per cm³": 512, "1e18 per cm³": 483, "1e19 per cm³": 384, "1e20 per cm³": 201, "1e21 per cm³": 61.0}, "defects_per_cm3_that_lower_it_by": {"a tenth": 1.8e+18, "half": 5.1e+19}, "with_1e20_defects_per_cm3": {"fall_at_300_K_percent": 61, "added_thermal_resistivity_at_300_K_m_K_per_kW": 3.0, "conductivity_at_300_K_with_part_of_the_scattering_W_per_m_K": {"the change of mass alone": 209, "the change of the bonds alone": 355}, "other_conductivities_W_per_m_K": {"at 200 K": {"pure": 986, "with_defects": 270}, "at 400 K": {"pure": 344, "with_defects": 162}, "at 600 K": {"pure": 207, "with_defects": 118}, "with boundaries that limit free paths to 20 nm, at 300 K": {"pure": 39.1, "with_defects": 31.2}, "with boundaries that limit free paths to 100 nm, at 300 K": {"pure": 121, "with_defects": 69.2}, "with boundaries that limit free paths to 1000 nm, at 300 K": {"pure": 305, "with_defects": 113}}, "below_which_half_of_the_heat_is_carried_by_relaxation_times_at_300_K": {"frequency_THz": {"pure": 5.8}, "free_path_nm": {"pure": 510}}, "mean_scattering_rates_of_phonons_at_300_K_per_ns": {"2 THz": {"by_the_defects": 0.73, "by_their_mass_alone": 0.58, "by_their_bonds_alone": 0.037, "in_the_pure_crystal": 1.9}, "3 THz": {"by_the_defects": 7.5, "by_their_mass_alone": 4.3, "by_their_bonds_alone": 0.21, "in_the_pure_crystal": 8.5}, "4 THz": {"by_the_defects": 130, "by_their_mass_alone": 26, "by_their_bonds_alone": 0.77, "in_the_pure_crystal": 7.4}, "6 THz": {"by_the_defects": 110, "by_their_mass_alone": 350, "by_their_bonds_alone": 7.8, "in_the_pure_crystal": 22}, "8 THz": {"by_the_defects": 71, "by_their_mass_alone": 91, "by_their_bonds_alone": 110, "in_the_pure_crystal": 28}, "12 THz": {"by_the_defects": 76, "by_their_mass_alone": 57, "by_their_bonds_alone": 49, "in_the_pure_crystal": 91}}}, "lowest_resonance": {"frequency_THz": 4.7}, "the_guest's_neighbours": [{"to": "4 C", "distance_Å": 1.96, "stretching_constant_eV_per_Å2": 10.4}], "Si's_neighbours_in_the_pure_crystal": [{"to": "4 C", "distance_Å": 1.88, "stretching_constant_eV_per_Å2": 10.5}], "principal_stiffnesses_against_moving_that_atom_alone_eV_per_Å2": {"Rh": [21.0, 21.0, 21.0], "Si in the pure crystal": [27.0, 27.0, 27.0]}}, "PBEsol": {"mean_conductivity_at_300_K_without_free_carriers_W_per_m_K": {"pure": 463, "1e17 per cm³": 458, "1e18 per cm³": 431, "1e19 per cm³": 343, "1e20 per cm³": 181, "1e21 per cm³": 55.6}, "defects_per_cm3_that_lower_it_by": {"a tenth": 1.8e+18, "half": 5.1e+19}, "with_1e20_defects_per_cm3": {"fall_at_300_K_percent": 61, "added_thermal_resistivity_at_300_K_m_K_per_kW": 3.4, "conductivity_at_300_K_with_part_of_the_scattering_W_per_m_K": {"the change of mass alone": 189, "the change of the bonds alone": 312}, "other_conductivities_W_per_m_K": {"at 200 K": {"pure": 892, "with_defects": 247}, "at 400 K": {"pure": 306, "with_defects": 144}, "at 600 K": {"pure": 182, "with_defects": 104}, "with boundaries that limit free paths to 20 nm, at 300 K": {"pure": 37.5, "with_defects": 29.7}, "with boundaries that limit free paths to 100 nm, at 300 K": {"pure": 113, "with_defects": 64.9}, "with boundaries that limit free paths to 1000 nm, at 300 K": {"pure": 279, "with_defects": 104}}, "below_which_half_of_the_heat_is_carried_by_relaxation_times_at_300_K": {"frequency_THz": {"pure": 5.5}, "free_path_nm": {"pure": 510}}, "mean_scattering_rates_of_phonons_at_300_K_per_ns": {"2 THz": {"by_the_defects": 0.89, "by_their_mass_alone": 0.68, "by_their_bonds_alone": 0.048, "in_the_pure_crystal": 2.6}, "3 THz": {"by_the_defects": 11, "by_their_mass_alone": 5.3, "by_their_bonds_alone": 0.28, "in_the_pure_crystal": 8.7}, "4 THz": {"by_the_defects": 310, "by_their_mass_alone": 36, "by_their_bonds_alone": 1.1, "in_the_pure_crystal": 7.2}, "6 THz": {"by_the_defects": 80, "by_their_mass_alone": 290, "by_their_bonds_alone": 14, "in_the_pure_crystal": 25}, "8 THz": {"by_the_defects": 79, "by_their_mass_alone": 79, "by_their_bonds_alone": 110, "in_the_pure_crystal": 32}, "12 THz": {"by_the_defects": 87, "by_their_mass_alone": 59, "by_their_bonds_alone": 54, "in_the_pure_crystal": 100}}}, "lowest_resonance": {"frequency_THz": 4.4}, "the_guest's_neighbours": [{"to": "4 C", "distance_Å": 1.97, "stretching_constant_eV_per_Å2": 10.0}], "Si's_neighbours_in_the_pure_crystal": [{"to": "4 C", "distance_Å": 1.89, "stretching_constant_eV_per_Å2": 10.1}], "principal_stiffnesses_against_moving_that_atom_alone_eV_per_Å2": {"Rh": [19.4, 19.4, 19.4], "Si in the pure crystal": [25.2, 25.2, 25.2]}}}, "agreement": "At 300 K, 1e20 of these defects per cm³ lower the mean conductivity by 59% in r²SCAN, 61% in HSE06 and 61% in PBEsol. So the methods agree closely on the added resistivity, whose largest value is 1.11 times the smallest. Beside that of the Si that it replaces, the guest's mean stiffness is 24% lower in r²SCAN, 22% lower in HSE06 and 23% lower in PBEsol. In every method the change of mass alone scatters more than that of the bonds. The lowest resonance is at 4.6 THz in r²SCAN, 4.7 THz in HSE06 and 4.4 THz in PBEsol.", "structure": {"host": {"cell_in_Å": {"r²SCAN": {"a": 4.354}, "HSE06": {"a": 4.344}, "PBEsol": {"a": 4.358}}, "sites_in_r²SCAN": [["Si", "4a", 0.0, 0.0, 0.0], ["C", "4c", 0.25, 0.25, 0.25]], "starting_structure": "a measured one from the Crystallography Open Database"}, "the_guest's_place_in_r²SCAN_as_fractions_of_the_cell": [0.0, 0.0, 0.0], "nearby_atoms_in_r²SCAN_in_Å_from_the_guest_with_x_along_a_and_y_in_the_plane_of_a_and_b": [["Rh", 0.0, 0.0, 0.0], ["C", 1.14, 1.14, 1.15], ["C", -1.15, -1.15, 1.15], ["C", -1.15, 1.14, -1.14], ["C", 1.14, -1.15, -1.14], ["Si", 2.2, 2.2, -0.02], ["Si", -2.2, -0.02, -2.2], ["Si", 0.02, 2.2, -2.2], ["Si", 2.2, -0.02, 2.2], ["Si", 2.2, -2.2, 0.02], ["Si", -0.02, -2.2, -2.2], ["Si", 2.2, 0.02, -2.2], ["Si", -2.2, 2.2, 0.02], ["Si", -0.02, 2.2, 2.2], ["Si", -2.2, -2.2, -0.02], ["Si", 0.02, -2.2, 2.2], ["Si", -2.2, 0.02, 2.2]]}, "notes": {"on all the methods": ["These values are for this defect alone, spread at random, with no clusters or precipitates. The higher concentrations may be far more than the crystal can dissolve.", "A charged defect comes with free carriers or with other defects that balance its charge, and their own scattering is left out, as is any heat that carriers conduct. For a shallow dopant, the free carriers can scatter more than the dopant does.", "The charge's pull on the ions is included only within the supercell. In 16 tests in r²SCAN, carrying it on to 11 Å by Coulomb's law typically raised the added resistivity by about 10% (from −4 to +21%), so it's probably a little low here, unless other charges screen that pull. The rates at the lowest frequencies typically rose by half, and at most nearly threefold, while some others fell. In 56 more tests it moved the lowest resonance by over 10% in about a tenth, and at most by a factor of two.", "Spin–orbit coupling is left out.", "In r²SCAN, the added resistivity at 1e20 per cm³ changes by 6% without the finest mesh of wavevectors, by relaxation times, and by 1.6% if the second neighbours' own force constants come from the strain alone.", "In the small supercell, one k-point leaves a force of up to 0.23 eV/Å in r²SCAN on the structure that was relaxed with several. So the defect feels its periodic images strongly there, and the other methods' differences from r²SCAN are less sure.", "The pure crystal's own force constants and scattering rates were calculated once beforehand, in 93 core-hours, which the runs below leave out.", "VASP prints its BRMIX warning once in a charged cell's first, rough run, since that starts from neutral atoms' density. That one is harmless."]}, "run_times": ["r²SCAN relaxation in VASP, 2 runs (64 to 216 atoms): 168 to 781 s each on 32 vCPUs (AMD EPYC).", "r²SCAN relaxation in VASP (64 atoms): 29 s on 16 vCPUs (Intel Xeon).", "r²SCAN force constants in VASP (64 atoms): 385 s on 16 vCPUs (Intel Xeon).", "the change in the force constants, and the supercell's stability, 4 runs: 2 s each on 4 vCPUs (AMD EPYC, Intel Xeon).", "r²SCAN force constants in VASP, 2 runs (216 atoms): 628 to 1,057 s each on 32 vCPUs (AMD EPYC, Intel Xeon).", "the T-matrix, and the Boltzmann equation in phono3py, 3 runs: 303 to 412 s each on 16 vCPUs (Intel Xeon).", "the scattering's phase shifts, for any resonances, 3 runs: 79 to 84 s each on 16 vCPUs (Intel Xeon).", "HSE06 relaxation in VASP (64 atoms): 253 s on 16 vCPUs (AMD EPYC).", "HSE06 force constants in VASP (64 atoms): 641 s on 16 vCPUs (AMD EPYC).", "PBEsol relaxation in VASP (64 atoms): 44 s on 16 vCPUs (AMD EPYC).", "PBEsol force constants in VASP (64 atoms): 219 s on 16 vCPUs (AMD EPYC)."]}